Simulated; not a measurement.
{"formula": "CuInSeS", "space_group": "Cc", "property": "point defect", "of": {"defect": "S on Se's site"}, "method": {"name": "HSE06 supercell at one k-point, with the atoms held where r²SCAN left them after a search in PBEsol, and corrected for its size", "program": "VASP 6.6.1, with our DFT code for the band gap and the permittivities, and pydefect 0.10.1 for the correction"}, "notes": ["Charges from +2 to −2 were calculated, in a supercell of 48 atoms whose images lie 10.6 Å apart. There, at one mean-value k-point, away from Γ, VASP relaxed 16 defect structures with PBEsol, and then, with r²SCAN, the best at each charge that the defect held. A relaxation stops, often at its first step in the second functional, once it is predicted to gain under 4 meV more in the first or 8 meV in the second, and that gain is counted. One that runs out of steps may have up to 50 meV left. The size correction (after Kumagai and Oba) uses a static permittivity of 11.5 to 12.0 by axis, from our DFT code's perturbation theory with r²SCAN. That functional gives this crystal a direct gap of only 0.25 eV, so the permittivity is a rough one, from a coarse k-mesh that avoids the points of high symmetry.", "VASP then ran HSE06 on one of the defect's structures and on the perfect cell, with the atoms held. Those are the states that were stable in r²SCAN or might become so, and the hybrid hasn't tested any other charge. The valence-band top is the perfect cell's highest level, moved by r²SCAN's step from its k-point to the true top, and the gap of 1.0 eV is HSE06's by our DFT code.", "An electron that might trap itself beside it wasn't sought. Only the nearest neighbours are listed, so longer bonds may be left out.", "The remaining notes are on the crystal's structure and ground state.", "r²SCAN puts Cu's and Ag's filled d levels too high, so such a compound's gap is typically 0.6 to 1.1 eV too narrow, and can close."], "values": {"host_band_gap_eV": 1.0, "stable_charges": [0], "transition_levels": []}, "structure": {"cell": {"a": 8.006, "b": 8.007, "c": 6.958, "beta": 125.06}, "sites": [["Cu", "4a", 0, 0.1088, 0], ["In", "4a", 0.0193, 0.3709, 0.4992], ["Se", "4a", 0.3713, 0.1419, 0.2489], ["S", "4a", 0.401, 0.3873, 0.7497]], "relaxed_in": "r²SCAN", "starting_structure": "a calculated one from the Open Quantum Materials Database"}, "ground_state": {"method": "r²SCAN", "program": "our DFT code", "energy_above_hull_meV_per_atom": 2, "magnetic_order": "none"}, "notes_on_the_results": {"notes": ["The defect is neutral at every Fermi level, with no level found in the gap. No positive state was found to be stable in the gap. No negative state was found to be stable in the gap.", "Counting from the valence-band top, the study from r²SCAN's energies, in the same gap, has no level in the gap.", "At a charge of 0, it has 2 Cu at 2.32 Å and 2 In at 2.52 Å, where Se had 2 Cu at 2.45 Å and 2 In at 2.60 Å."], "on_the_method": {"known_error": "This sort of defect wasn't checked systematically, but donors' levels deeper than 0.1 eV were 0.3 eV from measured ones on average, and anion vacancies' 0.5 eV."}}, "run_times": {"this_property": ["Our DFT code, r²SCAN single point (8 atoms, 60 k-points): 11 s on 4 vCPUs (AMD EPYC).", "Our DFT code, HSE06 single point with band energies (8 atoms, 75 k-points, bands at 1 k-point): 77 s on 16 vCPUs (AMD EPYC).", "Our DFT code, r²SCAN single point with band energies (8 atoms, 5×5×5 k-mesh, bands at 4 k-points): 16 s on 4 vCPUs (AMD EPYC).", "Our DFT code, r²SCAN DFPT permittivity and Born charges with their ground state (8 atoms, 48 k-points): 2.9 min on 16 vCPUs (AMD EPYC).", "Our DFT code, r²SCAN DFPT Γ-point phonons with their ground state (8 atoms, 48 k-points): 13 min on 16 vCPUs (AMD EPYC).", "pydefect, finite-size charge corrections, 15 runs: 2 to 3 s each on 4 vCPUs (AMD EPYC), summing to 34 s.", "Its runs, timed or not, include those on the perfect crystal, and the semilocal search for the defect's structures."]}}